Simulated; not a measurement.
{"formula": "SrTiO3", "space_group": "P4mm", "property": "point defect", "of": {"defect": "interstitial H"}, "method": {"name": "HSE06 supercell at one k-point, with the atoms held where r²SCAN left them after a search in PBEsol, and corrected for its size", "program": "VASP 6.6.1, with our DFT code for the band gap and the permittivities, and pydefect 0.10.1 for the correction", "known_error": "Hydrogen's levels were 0.09 eV from measured ones on average in eight semiconductors, though in wide gaps it came out deep where a shallow state is also seen."}, "notes": ["Only its likeliest places were calculated, so a lower one may have been missed. Only the nearest neighbours are listed, so longer bonds may be left out.", "A shallow level's depth isn't the hybrid's own, since the model takes its mass and permittivity from the study in r²SCAN. In such a compound of Ti, HSE06's gap may be too wide as well as too narrow, and the levels' depths err with it.", "The remaining notes are on the crystal's structure and ground state.", "The gap in r²SCAN is typically 20 to 30% too narrow, by our tests."], "caution": "Some of these results are doubtful; see the notes after them.", "structure": {"cell": {"a": 3.904, "c": 3.922}, "sites": [["Sr", "1a", 0, 0, 0], ["Ti", "1b", 0.5, 0.5, 0.4965], ["O", "1b", 0.5, 0.5, 0.0161], ["O", "2c", 0.5, 0, 0.516]], "relaxed_in": "r²SCAN", "starting_structure": "a calculated one from the Open Quantum Materials Database"}, "values": {"host_band_gap_eV": 3.36, "stable_charges": [1, 0], "transition_levels": [{"charges": "+1/0", "above_valence_band_eV": 3.36, "below_conduction_band_eV": 0.0, "kind": "shallow donor"}]}, "ground_state": {"method": "r²SCAN", "program": "our DFT code", "energy_above_hull_meV_per_atom": 0, "magnetic_order": "none"}, "notes_on_the_results": {"notes": ["By its imaginary polar vibration the perfect crystal would distort at 0 K, and these numbers are for the undistorted form.", "Charges from +1 to −1 were calculated, in a supercell of 60 atoms whose images lie 9.6 Å apart. There, at one mean-value k-point, away from Γ, VASP relaxed twelve defect structures with PBEsol, and then, with r²SCAN, the best at each charge that the defect held. A relaxation stops, often at its first step in the second functional, once it is predicted to gain under 4 meV more in the first or 8 meV in the second, and that gain is counted. One that runs out of steps may have up to 50 meV left. The size correction (after Kumagai and Oba) uses a static permittivity taken as 109 to over 200 by axis. In our DFT code's perturbation theory with r²SCAN a polar vibration is imaginary, at 51i cm⁻¹, so the crystal has no static permittivity of its own, and that vibration is taken as real and very soft.", "VASP then ran HSE06 on two of the defect's structures and on the perfect cell, with the atoms held. Those are the states that were stable in r²SCAN or might become so, and the hybrid hasn't tested any other charge. The valence-band top is the perfect cell's highest level, moved by r²SCAN's step from its k-point to the true top, and the gap of 3.4 eV is HSE06's by our DFT code.", "As the Fermi level rises through the gap, the defect's charge goes from +1 to 0. (+1/0) is shallow: no deeper state of its electron was found, and a hydrogen-like model with a calculated band mass of 0.63 free-electron masses binds it by under 0.01 eV. No negative state was found to be stable in the gap.", "Counting from the valence-band top, the study from r²SCAN's energies, in the same gap, has (+1/0) shallow, under 0.01 eV from the conduction-band bottom by a hydrogen-like model.", "At a charge of +1, it has 1 O at 0.97 Å.", "In HSE06 some of the charge is in a band at a charge of 0, so that state is left out.", "These further numbers aren't settled. A state at a charge of 0 isn't counted, since some of the charge is in a band. If it is counted, then by HSE06's own states, at +1 and 0, (+1/0) lies 0.18 eV inside the conduction band. The energy of so spread an electron depends on the cell. At its one k-point, the perfect crystal's lowest empty level lies 0.32 eV above the conduction-band bottom, and the electron gains up to 0.18 eV by exchange with itself."]}, "run_times": {"this_property": ["Our DFT code, r²SCAN single point, 2 runs (5 atoms): 5 s (128 k-points) and 13 s (588 k-points) on 4 vCPUs.", "Our DFT code, HSE06 single point with band energies (5 atoms, 128 k-points, bands at 2 k-points): 11 s on 16 vCPUs (AMD EPYC).", "Our DFT code, r²SCAN single point with band energies (5 atoms, 384 k-points, bands at 4 k-points): 6 s on 4 vCPUs (AMD EPYC).", "Our DFT code, r²SCAN DFPT Γ-point phonons, permittivity and Born charges with their ground state (5 atoms, 250 k-points, further k-points of its own for the field's response): 21 s on 4 vCPUs (AMD EPYC).", "pydefect, finite-size charge corrections, 15 runs: 2 to 4 s each on 4 vCPUs (AMD EPYC), summing to 43 s.", "Its runs, timed or not, include those on the perfect crystal, and the semilocal search for the defect's structures."]}}